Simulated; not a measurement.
{"series": "Core levels after adsorption of iPrOH on hydroxylated SiO₂", "what_changes": "its form and face", "about": "These values are gathered from the members' own records, and the series may have further members that aren't given here. A pair of members is compared in the methods that have both. The methods disagree on it if two put it in opposite orders, each by more than any stated margin, and it's otherwise too close to tell if one is within that margin. Signs are counted likewise. A percentage is null where the mean size is within the margin. Agreement between methods doesn't show that they're right.", "quantities": [{"quantity": "O 1s binding energy from the clean face's vacuum level, in eV", "methods_and_checks": ["Plane-wave PAW DFT in VASP 6.6.1, as the difference of total energies with and without a core hole, corrected on a surface for the hole's periodic images. Each functional takes the same structure, which r²SCAN+rVV10 in our DFT code relaxed, mostly from a learned potential's proposal. Each element's binding energies are tied to one measured line, so the functionals' agreement on their size shows little, and it's their changes between members that test them. The runs have a frozen core, and on our test molecules r²SCAN's 2p shifts of Al, Si, P and S were on average 6 to 7% larger than all-electron PySCF's, by up to 0.6 eV, and some metals' were off by as large a share or more. A small shift whose initial- and final-state parts nearly cancel can be off by a larger one. A member with unlike atoms of an element gives the sort that its note names. Unless the quantity names an element, that atom can be of another element from one member to the next, as the one that binds comes first. Outside metals each face has its own zero, its vacuum level, so a change of binding energy between faces includes that of their potentials, and spectra wouldn't show it as it stands. Members can differ in their site and coverage, and their own records have the known errors."], "members": [{"member": "α-quartz SiO₂(0001) with 9.7 geminal silanols per nm²", "note": "1s of O in iPrOH (which has no bond to the surface), bonded to H and C; its sort is unchecked against measurements", "r²SCAN": 538.21, "HSE06": 538.21, "PBEsol": 538.25}, {"member": "α-cristobalite SiO₂(101) with 4.9 single silanols per nm²", "note": "1s of O in iPrOH (which has no bond to the surface), bonded to H and C; its sort is unchecked against measurements", "r²SCAN": 538.63, "HSE06": 538.62, "PBEsol": 538.68}, {"member": "amorphous SiO₂ with 4.1 OH per nm²", "note": "1s of O in iPrOH (which has no bond to the surface), bonded to H and C; its sort is unchecked against measurements", "r²SCAN": 538.3, "HSE06": 538.29, "PBEsol": 538.32}], "agreement": {"margin": 0.1, "all methods": {"on_each_member's_sign": {"agree": 3, "disagree": 0}, "on_each_pair's_order": {"agree": 2, "disagree": 0, "too_close_to_tell": 1}}, "HSE06 against r²SCAN": {"on_each_member's_sign": {"agree": 3, "disagree": 0}, "on_each_pair's_order": {"agree": 2, "disagree": 0, "too_close_to_tell": 1}, "mean_difference": -0.00667, "mean_absolute_difference_as_percent_of_the_mean_size": 0.0, "mean_absolute_difference_in_changes_between_members_as_percent_of_their_mean_size": 2.4}, "PBEsol against r²SCAN": {"on_each_member's_sign": {"agree": 3, "disagree": 0}, "on_each_pair's_order": {"agree": 2, "disagree": 0, "too_close_to_tell": 1}, "mean_difference": 0.0367, "mean_absolute_difference_as_percent_of_the_mean_size": 0.0, "mean_absolute_difference_in_changes_between_members_as_percent_of_their_mean_size": 7.1}}}, {"quantity": "shift from free iPrOH's O bonded to H and C, in eV", "methods_and_checks": ["Plane-wave PAW DFT in VASP 6.6.1, as the difference of total energies with and without a core hole, corrected on a surface for the hole's periodic images. Each functional takes the same structure, which r²SCAN+rVV10 in our DFT code relaxed, mostly from a learned potential's proposal. Each element's binding energies are tied to one measured line, so the functionals' agreement on their size shows little, and it's their changes between members that test them. The runs have a frozen core, and on our test molecules r²SCAN's 2p shifts of Al, Si, P and S were on average 6 to 7% larger than all-electron PySCF's, by up to 0.6 eV, and some metals' were off by as large a share or more. A small shift whose initial- and final-state parts nearly cancel can be off by a larger one. A member with unlike atoms of an element gives the sort that its note names. Unless the quantity names an element, that atom can be of another element from one member to the next, as the one that binds comes first. Outside metals each face has its own zero, its vacuum level, so a change of binding energy between faces includes that of their potentials, and spectra wouldn't show it as it stands. Members can differ in their site and coverage, and their own records have the known errors."], "members": [{"member": "α-quartz SiO₂(0001) with 9.7 geminal silanols per nm²", "note": "1s of O in iPrOH (which has no bond to the surface), bonded to H and C; counted from free iPrOH's O bonded to H and C; its sort is unchecked against measurements", "r²SCAN": -0.28, "HSE06": -0.28, "PBEsol": -0.31}, {"member": "α-cristobalite SiO₂(101) with 4.9 single silanols per nm²", "note": "1s of O in iPrOH (which has no bond to the surface), bonded to H and C; counted from free iPrOH's O bonded to H and C; its sort is unchecked against measurements", "r²SCAN": 0.13, "HSE06": 0.13, "PBEsol": 0.12}, {"member": "amorphous SiO₂ with 4.1 OH per nm²", "note": "1s of O in iPrOH (which has no bond to the surface), bonded to H and C; counted from free iPrOH's O bonded to H and C; its sort is unchecked against measurements", "r²SCAN": -0.2, "HSE06": -0.21, "PBEsol": -0.25}], "agreement": {"margin": 0.1, "all methods": {"on_each_member's_sign": {"agree": 3, "disagree": 0}, "on_each_pair's_order": {"agree": 2, "disagree": 0, "too_close_to_tell": 1}}, "HSE06 against r²SCAN": {"on_each_member's_sign": {"agree": 3, "disagree": 0}, "on_each_pair's_order": {"agree": 2, "disagree": 0, "too_close_to_tell": 1}, "mean_difference": -0.00333, "mean_absolute_difference_as_percent_of_the_mean_size": 1.6, "mean_absolute_difference_in_changes_between_members_as_percent_of_their_mean_size": 2.4}, "PBEsol against r²SCAN": {"on_each_member's_sign": {"agree": 3, "disagree": 0}, "on_each_pair's_order": {"agree": 2, "disagree": 0, "too_close_to_tell": 1}, "mean_difference": -0.03, "mean_absolute_difference_as_percent_of_the_mean_size": 14.8, "mean_absolute_difference_in_changes_between_members_as_percent_of_their_mean_size": 9.8}}}, {"quantity": "C 1s binding energy from the clean face's vacuum level, in eV", "methods_and_checks": ["Plane-wave PAW DFT in VASP 6.6.1, as the difference of total energies with and without a core hole, corrected on a surface for the hole's periodic images. Each functional takes the same structure, which r²SCAN+rVV10 in our DFT code relaxed, mostly from a learned potential's proposal. Each element's binding energies are tied to one measured line, so the functionals' agreement on their size shows little, and it's their changes between members that test them. The runs have a frozen core, and on our test molecules r²SCAN's 2p shifts of Al, Si, P and S were on average 6 to 7% larger than all-electron PySCF's, by up to 0.6 eV, and some metals' were off by as large a share or more. A small shift whose initial- and final-state parts nearly cancel can be off by a larger one. A member with unlike atoms of an element gives the sort that its note names. Unless the quantity names an element, that atom can be of another element from one member to the next, as the one that binds comes first. Outside metals each face has its own zero, its vacuum level, so a change of binding energy between faces includes that of their potentials, and spectra wouldn't show it as it stands. Members can differ in their site and coverage, and their own records have the known errors."], "members": [{"member": "α-quartz SiO₂(0001) with 9.7 geminal silanols per nm²", "note": "1s of C in iPrOH (which has no bond to the surface), bonded to H, O and 2 C; its sort is unchecked against measurements", "r²SCAN": 292.05, "HSE06": 292.11, "PBEsol": 292.05}, {"member": "α-cristobalite SiO₂(101) with 4.9 single silanols per nm²", "note": "1s of C in iPrOH (which has no bond to the surface), bonded to H, O and 2 C; its sort is unchecked against measurements", "r²SCAN": 292.51, "HSE06": 292.57, "PBEsol": 292.53}, {"member": "amorphous SiO₂ with 4.1 OH per nm²", "note": "1s of C in iPrOH (which has no bond to the surface), bonded to H, O and 2 C; its sort is unchecked against measurements", "r²SCAN": 292.06, "HSE06": 292.11, "PBEsol": 292.05}], "agreement": {"margin": 0.1, "all methods": {"on_each_member's_sign": {"agree": 3, "disagree": 0}, "on_each_pair's_order": {"agree": 2, "disagree": 0, "too_close_to_tell": 1}}, "HSE06 against r²SCAN": {"on_each_member's_sign": {"agree": 3, "disagree": 0}, "on_each_pair's_order": {"agree": 2, "disagree": 0, "too_close_to_tell": 1}, "mean_difference": 0.0567, "mean_absolute_difference_as_percent_of_the_mean_size": 0.0, "mean_absolute_difference_in_changes_between_members_as_percent_of_their_mean_size": 2.2}, "PBEsol against r²SCAN": {"on_each_member's_sign": {"agree": 3, "disagree": 0}, "on_each_pair's_order": {"agree": 2, "disagree": 0, "too_close_to_tell": 1}, "mean_difference": 0.00333, "mean_absolute_difference_as_percent_of_the_mean_size": 0.0, "mean_absolute_difference_in_changes_between_members_as_percent_of_their_mean_size": 6.5}}}, {"quantity": "shift from free iPrOH's C bonded to H, O and 2 C, in eV", "methods_and_checks": ["Plane-wave PAW DFT in VASP 6.6.1, as the difference of total energies with and without a core hole, corrected on a surface for the hole's periodic images. Each functional takes the same structure, which r²SCAN+rVV10 in our DFT code relaxed, mostly from a learned potential's proposal. Each element's binding energies are tied to one measured line, so the functionals' agreement on their size shows little, and it's their changes between members that test them. The runs have a frozen core, and on our test molecules r²SCAN's 2p shifts of Al, Si, P and S were on average 6 to 7% larger than all-electron PySCF's, by up to 0.6 eV, and some metals' were off by as large a share or more. A small shift whose initial- and final-state parts nearly cancel can be off by a larger one. A member with unlike atoms of an element gives the sort that its note names. Unless the quantity names an element, that atom can be of another element from one member to the next, as the one that binds comes first. Outside metals each face has its own zero, its vacuum level, so a change of binding energy between faces includes that of their potentials, and spectra wouldn't show it as it stands. Members can differ in their site and coverage, and their own records have the known errors."], "members": [{"member": "α-quartz SiO₂(0001) with 9.7 geminal silanols per nm²", "note": "1s of C in iPrOH (which has no bond to the surface), bonded to H, O and 2 C; counted from free iPrOH's C bonded to H, O and 2 C; its sort is unchecked against measurements", "r²SCAN": -0.2, "HSE06": -0.2, "PBEsol": -0.26}, {"member": "α-cristobalite SiO₂(101) with 4.9 single silanols per nm²", "note": "1s of C in iPrOH (which has no bond to the surface), bonded to H, O and 2 C; counted from free iPrOH's C bonded to H, O and 2 C; its sort is unchecked against measurements", "r²SCAN": 0.26, "HSE06": 0.27, "PBEsol": 0.23}, {"member": "amorphous SiO₂ with 4.1 OH per nm²", "note": "1s of C in iPrOH (which has no bond to the surface), bonded to H, O and 2 C; counted from free iPrOH's C bonded to H, O and 2 C; its sort is unchecked against measurements", "r²SCAN": -0.19, "HSE06": -0.19, "PBEsol": -0.26}], "agreement": {"margin": 0.1, "all methods": {"on_each_member's_sign": {"agree": 3, "disagree": 0}, "on_each_pair's_order": {"agree": 2, "disagree": 0, "too_close_to_tell": 1}}, "HSE06 against r²SCAN": {"on_each_member's_sign": {"agree": 3, "disagree": 0}, "on_each_pair's_order": {"agree": 2, "disagree": 0, "too_close_to_tell": 1}, "mean_difference": 0.00333, "mean_absolute_difference_as_percent_of_the_mean_size": 1.5, "mean_absolute_difference_in_changes_between_members_as_percent_of_their_mean_size": 2.2}, "PBEsol against r²SCAN": {"on_each_member's_sign": {"agree": 3, "disagree": 0}, "on_each_pair's_order": {"agree": 2, "disagree": 0, "too_close_to_tell": 1}, "mean_difference": -0.0533, "mean_absolute_difference_as_percent_of_the_mean_size": 24.6, "mean_absolute_difference_in_changes_between_members_as_percent_of_their_mean_size": 8.7}}}, {"quantity": "shift from free iPrOH's C bonded to 3 H and C, in eV", "methods_and_checks": ["Plane-wave PAW DFT in VASP 6.6.1, as the difference of total energies with and without a core hole, corrected on a surface for the hole's periodic images. Each functional takes the same structure, which r²SCAN+rVV10 in our DFT code relaxed, mostly from a learned potential's proposal. Each element's binding energies are tied to one measured line, so the functionals' agreement on their size shows little, and it's their changes between members that test them. The runs have a frozen core, and on our test molecules r²SCAN's 2p shifts of Al, Si, P and S were on average 6 to 7% larger than all-electron PySCF's, by up to 0.6 eV, and some metals' were off by as large a share or more. A small shift whose initial- and final-state parts nearly cancel can be off by a larger one. A member with unlike atoms of an element gives the sort that its note names. Unless the quantity names an element, that atom can be of another element from one member to the next, as the one that binds comes first. Outside metals each face has its own zero, its vacuum level, so a change of binding energy between faces includes that of their potentials, and spectra wouldn't show it as it stands. Members can differ in their site and coverage, and their own records have the known errors."], "members": [{"member": "α-quartz SiO₂(0001) with 9.7 geminal silanols per nm²", "note": "1s of C in iPrOH (which has no bond to the surface), bonded to 3 H and C; counted from free iPrOH's C bonded to 3 H and C (the mean of 2 such atoms, at 290.64 eV in r²SCAN, which lie from 290.56 to 290.73); its sort is unchecked against measurements", "r²SCAN": -0.33, "HSE06": -0.33, "PBEsol": -0.38}, {"member": "α-cristobalite SiO₂(101) with 4.9 single silanols per nm²", "note": "1s of C in iPrOH (which has no bond to the surface), bonded to 3 H and C; counted from free iPrOH's C bonded to 3 H and C (the mean of 2 such atoms, at 290.64 eV in r²SCAN, which lie from 290.56 to 290.73); its sort is unchecked against measurements", "r²SCAN": 0.07, "HSE06": 0.07, "PBEsol": 0.02}, {"member": "amorphous SiO₂ with 4.1 OH per nm²", "note": "1s of C in iPrOH (which has no bond to the surface), bonded to 3 H and C; counted from free iPrOH's C bonded to 3 H and C (the one at 290.73 eV in r²SCAN, 1.52 Å from its heavy neighbour); its sort is unchecked against measurements. Of its like atoms that share a line, only the one with the hole gives the shift. They differ in the gas, so a step to another member can include a change of atom.", "r²SCAN": -0.61, "HSE06": -0.61, "PBEsol": -0.68}], "agreement": {"margin": 0.1, "all methods": {"on_each_member's_sign": {"agree": 2, "disagree": 0, "too_close_to_tell": 1}, "on_each_pair's_order": {"agree": 3, "disagree": 0}}, "HSE06 against r²SCAN": {"on_each_member's_sign": {"agree": 2, "disagree": 0, "too_close_to_tell": 1}, "on_each_pair's_order": {"agree": 3, "disagree": 0}, "mean_difference": 0.0, "mean_absolute_difference_as_percent_of_the_mean_size": 0.0, "mean_absolute_difference_in_changes_between_members_as_percent_of_their_mean_size": 0.0}, "PBEsol against r²SCAN": {"on_each_member's_sign": {"agree": 2, "disagree": 0, "too_close_to_tell": 1}, "on_each_pair's_order": {"agree": 3, "disagree": 0}, "mean_difference": -0.0567, "mean_absolute_difference_as_percent_of_the_mean_size": 16.8, "mean_absolute_difference_in_changes_between_members_as_percent_of_their_mean_size": 2.9}}}]}